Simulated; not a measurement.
{"formula": "TlNpSn2I8", "space_group": "P2/m", "property": "orbital make-up of the electronic states", "method": {"name": "r²SCAN+U (U = 1 eV on Np), with Löwdin's projections of the states", "program": "dft", "known_error": "We haven't tested it with a U on an f shell, and without a U another choice of orbitals often changes a share by 10 to 60% of itself, and typically moves a centre by 0.1 eV, or by 0.3 for an early metal's d and 0.7 for a metal's p."}, "notes": ["The DFT code projects the states on free atoms' orbitals, made orthogonal by Löwdin's method, and our own script averages over energy, so counts and shares are approximate.", "A shell's centre is the mean energy of the middle 80% of its filled states, over all its element's atoms, and its marks are the means around their 10% and 90% points. Its count includes its share of the bonds, so a formally empty shell has one too.", "Energies are from the valence-band top, and states are counted down to −12 eV, or −17 for Tl 6s, Tl 6p, Np 6d, Sn 5s, Sn 5p and I 5p. A shell may have gaps between its marks, so its centre is a mean and needn't be a level. Weight in a distant band can pull a mark far out, and the centre too.", "The U lowers the filled states of the shell that it acts on and raises the empty ones, so these figures depend on its size.", "In reality the 5f states of Np are much changed by spin–orbit coupling and by correlation, which are left out, so their figures are only a rough guide.", "The shares of the highest filled and the lowest empty state are means over any states that are degenerate with them. Those within 0.3 eV can differ, since a flatter band nearby can outweigh that state.", "The rest of the states lies in shells that aren't named, such as most elements' outer s, or in no orbital, as between the atoms. Most metals' empty p shells aren't projected on, so their neighbours' counts and shares take in part of that weight.", "The d shell of Np is wide enough to take in part of the neighbours' states, so its weight in the filled states can be too high.", "These states are calculated without spin–orbit coupling, which would split I 5p, Sn 5p and Tl 6p.", "The remaining notes are on the crystal's structure and ground state.", "The ground state's moments on neptunium are the spins alone, without the orbital moments that spin–orbit coupling brings. The real moments on neptunium, and their order, may be quite different, or they may vanish.", "With spin–orbit coupling a gap in r²SCAN+U is usually too narrow, so it needn't be nearer the real one than the gap without.", "r²SCAN+U can choose the wrong magnetic order, or give one to a crystal that really has none."], "caution": "The crystal's structure or ground state is in some doubt; see the notes after the results.", "values": {"filled_shells": {"Tl 6s": {"electrons_per_atom": 2.0, "centre_eV": -4.24, "lower_mark_eV": -5.3, "upper_mark_eV": -0.7}, "Tl 6p": {"electrons_per_atom": 1.0, "centre_eV": null, "lower_mark_eV": null, "upper_mark_eV": -1.4}, "Np 6d": {"electrons_per_atom": 1.8, "centre_eV": null, "lower_mark_eV": null, "upper_mark_eV": -1.2}, "Np 5f": {"electrons_per_atom": 4.2, "centre_eV": -0.94, "lower_mark_eV": -1.8, "upper_mark_eV": -0.5}, "Sn 5s": {"electrons_per_atom": 2.0, "centre_eV": -5.71, "lower_mark_eV": -7.7, "upper_mark_eV": -0.7}, "Sn 5p": {"electrons_per_atom": 1.6, "centre_eV": null, "lower_mark_eV": null, "upper_mark_eV": -2.0}, "I 5p": {"electrons_per_atom": 5.3, "centre_eV": -1.98, "lower_mark_eV": -3.4, "upper_mark_eV": -0.9}}, "shares_within_0.3_eV_of_the_valence_band_top_percent": {"I 5p": 62, "Np 5f": 16, "Sn 5s": 13, "Tl 6s": 6, "Np 6d": 1, "Sn 5p": 1, "the rest": 1}, "shares_within_0.3_eV_of_the_conduction_band_bottom_percent": {"Np 5f": 43, "Sn 5p": 30, "Np 6d": 13, "I 5p": 5, "Tl 6p": 2, "the rest": 7}, "shares_of_the_highest_filled_state_percent": {"I 5p": 65, "Sn 5s": 13, "Tl 6s": 11, "Np 5f": 10, "the rest": 1}, "shares_of_the_lowest_empty_state_percent": {"Sn 5p": 48, "Np 6d": 35, "Tl 6p": 3, "I 5p": 2, "the rest": 12}, "other_spins_edge_below_the_valence_band_top_eV": 0.15, "other_spins_edge_above_the_conduction_band_bottom_eV": 0.18, "top_and_bottom_have_opposite_spins": false}, "structure": {"cell": {"a": 7.391, "b": 9.483, "c": 7.775, "beta": 90.91}, "sites": [["Tl", "1a", 0, 0, 0], ["Np", "1b", 0, 0.5, 0], ["Sn", "2l", 0.5, 0.2454, 0.5], ["I", "2m", 0.2673, 0, 0.6366], ["I", "2n", 0.2409, 0.5, 0.6675], ["I", "4o", 0.2577, 0.2699, 0.1565]], "relaxed_in": "r²SCAN+U (U = 1 eV on Np)", "starting_structure": "a calculated one from the Alexandria database"}, "ground_state": {"method": "r²SCAN+U", "program": "dft", "energy_above_hull_meV_per_atom": 43, "magnetic_order": "ferromagnetic", "kind_of_order_is_decided_in_this_method": false}, "notes_on_the_results": {"notes": ["Part of Tl 6p lies far down, among the s bands, which pull its lower mark down to −12.3 eV, and can pull its centre too, which comes out at −3.95 eV, so neither is given as a value.", "Part of Np 6d lies far down, among the s bands, which pull its lower mark down to −12.1 eV, and can pull its centre too, which comes out at −3.42 eV, so neither is given as a value.", "Part of Sn 5p lies far down, among the s bands, which pull its lower mark down to −11.0 eV, and can pull its centre too, which comes out at −3.66 eV, so neither is given as a value.", "The remaining notes are on the crystal's structure and ground state.", "The magnetic order is undecided, since the lowest states are too close to rank with confidence. The spins lie 7.4 Å or more apart and hardly couple, so they would be paramagnetic at all but the lowest temperatures.", "The gap depends on the order: in r²SCAN+U and on the same k-points, another state, with opposed spins and no net moment, has a gap that is 0.17 eV wider.", "The electrons with a U may settle in several states, and this is the lowest that a search found in this cell."]}, "run_times": {"this_property": ["r²SCAN+U single point with density of states (12 atoms, 48 k-points, 336-point k-mesh for the density of states, spin-polarised): 3.3 min on 16 vCPUs (Intel Xeon)."]}}